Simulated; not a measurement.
{"title": "Electromigration barriers: the Rh vacancy on Rh2Si(100)", "crystal": {"formula": "Rh2Si", "structure": "space group Pnma", "space group": "Pnma (62)", "r²SCAN conventional cell's edges in Å, and its angles": [5.46, 3.923, 7.362, 90.0, 90.0, 90.0]}, "face": "An ideal cut, bare and relaxed, with no search for a reconstruction or segregation. It has Rh outermost. Of this plane's 6 ideal cuts it's the lowest in r²SCAN, at the exact composition. Those cuts are all between whole layers. A face with only part of its top layer wasn't among them, and can be lower.", "method": "Plane-wave PAW DFT, in a periodic slab of 84 atoms, 8.8 Å thick, with its lowest layers held, about 15 Å of vacuum and a dipole correction, at the perfect crystal's lattice at 0 K, with no spin–orbit coupling or zero-point energy. The learned potential PET-MAD proposed the starting structures, and gives none of the values. Structures and vibrations are r²SCAN's, without spin, with 0.25 eV of Gaussian smearing and k-points about 0.21 Å⁻¹ apart. Energies are single points on an interpolated mesh that is twice as fine, extrapolated from 0.15 eV of smearing to none, each with a search for lower electronic and magnetic states at 0.29 Å⁻¹. PBEsol and RPBE take those structures, scaled to their own volumes of the crystal. The smooth cutoff's middle is 450 eV in r²SCAN and 360 eV in the others.", "lab_check": "This method missed its lab check. The main method differed from 11 measured barriers of a metal's own adatom, on faces of Al, Cu, Ir, Rh and W, by 22% on average (9 too high), and gave no value for 1 more. Our limit for passing is 20%. Vacancies, formation energies and compounds' faces are unchecked.", "our_tests": "In r²SCAN, on pure metals, larger slabs moved 47 defects' easiest barriers on average by 5% of their mean size (0.29 eV at most, and 8 by over 10%), their formation energies by 10% (0.22 eV, and 22), and 39 activation energies by 4% (0.28 eV, and 7). Denser k-points moved barriers and activation energies by under 1% on average, and δD's prefactor by up to twofold. Compounds' faces weren't tested so. A search can miss a lower form or route. ", "about": "As this defect travels it carries 1 Rh atom the other way. A migration barrier is the highest saddle of the lowest route found on which the defect advances without end, over the lowest form that has the same atoms, which needn't lie on that route. How much it carries depends on its number too, so the activation energy adds its formation energy, with atoms taken from or given to the bulk. That is an effective energy at 300 °C, with the chemical potentials that the bulk's single defects set at the exact composition. δD is its number per area in equilibrium, with its vibrations' entropy, times its diffusion coefficient and an atom's volume, on a terrace with no steps or thermal expansion. Neither δD nor the activation energy is given where it forms for under 0.15 eV in this slab, since a face with so cheap a defect wouldn't stay as it was cut. Rates are from classical harmonic transition-state theory, with the forms in equilibrium with each other, and are poor for barriers under about 0.15 eV. All methods use r²SCAN's vibrations of all the free atoms, in which any mode under 0.7 THz counts as that, but for a saddle's unstable one. Diffusion is that of a walk on the listed hops. A hop with no prefactor of its own takes that of r²SCAN's limiting one, and a form with no vibrations of its own takes the entropy of r²SCAN's lowest. The walk's count of parallel paths can be threefold off. The temperatures stand for a working chip, an accelerated test and the hottest step in making its wiring, at zero pressure. The current's force isn't calculated here. Lengths are in Å, volumes in Å³, charges in e and moments in μB. Bader charges are rough, and are left out where the program found their basins unstable.", "search": {"about": "The potential tried hops of near atoms of either element into an empty site, and of two in a chain where one alone fell back. The defect had to stay within about 5 Å across, with at most three further misplaced atoms or empty sites, and no deeper than 1.6 Å. That width left out its displaced neighbours. A second search, from another seed, went on from the first. It sought no saddle over 7 eV. r²SCAN screened the likely hops by single points, and refined the lowest routes by climbing-image elastic bands.", "on the potential": {"forms": 20, "elastic bands": 61}, "in r²SCAN": {"single points": 10, "relaxations": 4, "elastic bands": 4}}, "supercell": [[7.8453, -7.3621, 0.0], [7.8453, 7.3621, 0.0], [0.0, 0.0, 24.0]], "top layers of the clean face, in r²SCAN": {"Si": {"mean Bader charge": 0.88}, "Rh": {"mean Bader charge": -0.58}}, "forms, with energies over each method's lowest": [{"form": 1, "energy, eV": {"r²SCAN": 0.0, "PBEsol": 0.0, "RPBE": 0.0}, "in r²SCAN": {"parts": [{"part": "Rh vacancy", "site's depth under the top": 0.0, "neighbours": {"Si": "1 at 2.51, 2 at 2.53", "Rh": "2 at 2.52, 1 at 2.53"}, "neighbours in the perfect cell": {"Si": "1 at 2.32, 2 at 2.40", "Rh": "1 at 2.74, 2 at 2.78"}, "neighbours' mean Bader charges": {"Si": 0.9, "Rh": -0.49}}], "structure": {"elements, in order": "Si16Rh20Si16Rh31", "positions": [[10.7873, -0.783, 6.5], [8.826, -4.464, 6.7887], [10.7873, -2.8981, 9.23], [0.9807, 0.783, 9.5187], [14.71, -0.783, 6.5], [4.9033, 2.8981, 6.7887], [6.8647, 4.464, 9.23], [4.9033, 0.783, 9.5187], [2.942, -0.783, 6.5], [8.826, 2.8981, 6.7887], [10.7873, 4.464, 9.23], [8.826, 0.783, 9.5187], [6.8647, -0.783, 6.5], [4.9033, -4.464, 6.7887], [6.8647, -2.8981, 9.23], [12.7487, 0.783, 9.5187], [0.9807, 0.5151, 7.1433], [8.826, -2.2387, 7.8649], [2.942, 2.2387, 8.1539], [10.7873, -0.5151, 8.8754], [8.826, -4.1961, 9.8734], [4.9033, 0.5151, 7.1433], [12.7487, -2.2387, 7.8649], [6.8647, 2.2387, 8.1539], [14.71, -0.5151, 8.8754], [4.9033, 3.166, 9.8734], [8.826, 0.5151, 7.1433], [8.826, 5.1234, 7.8649], [10.7873, 2.2387, 8.1539], [2.942, -0.5151, 8.8754], [8.826, 3.166, 9.8734], [12.7487, 0.5151, 7.1433], [4.9033, -2.2387, 7.8649], [6.8647, -5.1234, 8.1539], [6.8647, -0.5151, 8.8754], [4.9033, -4.1961, 9.8734], [10.8094, -0.7979, 12.0059], [8.8264, -4.4634, 12.1966], [10.8826, -2.8696, 14.4969], [8.8266, -6.5469, 14.7353], [14.7003, -0.7996, 11.9811], [4.9046, 2.9202, 12.2569], [6.892, 4.4286, 14.5435], [4.8574, 1.0676, 14.7666], [2.952, -0.7998, 11.9813], [8.8262, 2.8736, 12.232], [10.7608, 4.4284, 14.5436], [8.8266, 0.9508, 14.7913], [6.843, -0.7979, 12.0057], [4.9024, -4.4417, 12.2568], [6.7706, -2.8695, 14.4959], [12.7959, 1.0675, 14.7666], [8.8261, -1.4692, 10.5771], [2.94, 1.4619, 10.8678], [10.8016, -3.182, 11.6592], [0.9809, 0.4794, 12.459], [8.8269, -2.3377, 13.4768], [2.7222, 2.2474, 13.7899], [10.8248, -0.451, 14.3654], [12.7494, -1.4504, 10.5675], [6.8729, 1.4405, 10.8754], [6.8793, 4.1931, 11.6192], [4.8841, 0.5533, 12.5165], [12.8002, -2.1683, 13.29], [6.8745, 2.1993, 13.6279], [14.6855, -0.4517, 14.3845], [4.9147, 3.3154, 15.2807], [8.8261, 5.8999, 10.5577], [10.7793, 1.4405, 10.8754], [10.773, 4.193, 11.6191], [8.8262, 0.4568, 12.5274], [8.8264, 5.1656, 13.3332], [10.7781, 2.1993, 13.6279], [2.9674, -0.4514, 14.3848], [8.8263, 3.2279, 15.2977], [4.9029, -1.4505, 10.5674], [6.8669, -5.9002, 10.8677], [6.8509, -3.182, 11.6597], [12.7684, 0.5535, 12.5166], [4.8522, -2.1682, 13.2899], [7.0862, -5.1148, 13.7905], [6.8283, -0.4512, 14.3651], [4.8934, -4.0468, 15.2802]]}}}, {"form": 2, "energy, eV": {"r²SCAN": 1.09, "PBEsol": 1.08, "RPBE": 0.94}, "in r²SCAN": {"parts": [{"part": "Rh vacancy", "site's depth under the top": 0.9}]}}, {"form": 3, "energy, eV": {"r²SCAN": 1.69, "PBEsol": 1.76, "RPBE": 1.49}, "in r²SCAN": {"parts": [{"part": "Rh vacancy", "site's depth under the top": 0.9}, {"part": "Rh vacancy", "site's depth under the top": 0.0}, {"part": "Rh adatom", "height over the top": 0.61, "straight beneath": "Rh, 5.1 down", "neighbours": {"Si": "1 at 2.23, 1 at 2.26", "Rh": "1 at 2.56"}}], "the parts' distances from each other": [4.3, 2.21, 2.93], "other atoms far off any site, with that distance": [["Si", 1.1]]}}], "hops, with energies likewise": [{"hop": 1, "from form": 1, "to form": 1, "moves": ["Rh goes 2.54 Å, from Rh's site to Rh's site", "Rh goes 2.54 Å, from Rh's site to Rh's site"], "saddle, eV": {"r²SCAN": 0.43, "PBEsol": 0.48, "RPBE": 0.49}, "r²SCAN Vineyard prefactor from form 1, THz": 0.28}, {"hop": 2, "from form": 1, "to form": 2, "moves": ["Rh goes 2.76 Å, from Rh's site to Rh's site", "Rh goes 2.55 Å, from Rh's site to Rh's site"], "saddle, eV": {"r²SCAN": 1.51, "PBEsol": 1.52, "RPBE": 1.39}}, {"hop": 3, "from form": 3, "to form": 1, "moves": ["Rh goes 2.2 Å, from off the sites to Rh's site"], "saddle, eV": {"r²SCAN": 2.05, "PBEsol": 2.14, "RPBE": 1.78}}, {"hop": 4, "from form": 2, "to form": 3, "moves": ["Rh goes 3.01 Å, from Rh's site to off the sites", "Si goes 1.23 Å, from Si's site to off the sites"], "saddle, eV": {"r²SCAN": 2.33, "PBEsol": 2.42, "RPBE": 2.03}, "r²SCAN Vineyard prefactor from form 1, THz": 10.0}], "directions": {"along [010]": {"the hops in one period of r²SCAN's route, each in some orientation and sense": [1], "limiting hop": {"r²SCAN": 1, "PBEsol": 1, "RPBE": 1}, "migration barrier, eV": {"r²SCAN": 0.43, "PBEsol": 0.48, "RPBE": 0.49, "spread": "0.05 eV, or 11% of their mean size"}, "activation energy, with its formation, eV": {"r²SCAN": 0.7, "PBEsol": 0.72, "RPBE": 0.79, "spread": "0.09 eV, or 12% of their mean size"}, "rates": {"r²SCAN unstable mode, i THz": 0.7, "r²SCAN Vineyard prefactor from form 1, in the fixed cell, THz": 0.28, "log10 of the passages over one such saddle each way, per second, over the number of defects in the lowest form": {"100 °C": {"r²SCAN": 5.6, "PBEsol": 4.9, "RPBE": 4.9, "spread": 0.7}, "300 °C": {"r²SCAN": 7.6, "PBEsol": 7.2, "RPBE": 7.2, "spread": 0.4}, "400 °C": {"r²SCAN": 8.2, "PBEsol": 7.8, "RPBE": 7.8, "spread": 0.4}}}, "log10 of the defect's own diffusion coefficient at 300 °C, in cm²/s": {"r²SCAN": -7.2, "PBEsol": -7.6, "RPBE": -7.6}, "log10 of δD, in cm³/s": {"100 °C": {"r²SCAN": -20.6, "PBEsol": -20.8, "RPBE": -21.8, "spread": 1.2}, "300 °C": {"r²SCAN": -17.2, "PBEsol": -17.4, "RPBE": -18.1, "spread": 0.9}, "400 °C": {"r²SCAN": -16.3, "PBEsol": -16.5, "RPBE": -17.0, "spread": 0.7}}, "limiting saddle, in r²SCAN": {"moving atoms": [{"element": "Rh", "off the straight line": 0.32, "neighbours": {"Si": "2 at 2.31, 1 at 2.41", "Rh": "1 at 2.63, 1 at 2.78, 1 at 2.81, 1 at 2.87"}, "Bader charge": -0.64}, {"element": "Rh", "off the straight line": 0.32, "neighbours": {"Si": "2 at 2.31, 1 at 2.41", "Rh": "1 at 2.63, 1 at 2.79, 1 at 2.81, 1 at 2.87"}, "Bader charge": -0.64}], "structure": {"elements, in order": "Si16Rh20Si16Rh31", "positions": [[10.7873, -0.783, 6.5], [8.826, -4.464, 6.7887], [10.7873, -2.8981, 9.23], [0.9807, 0.783, 9.5187], [14.71, -0.783, 6.5], [4.9033, 2.8981, 6.7887], [6.8647, 4.464, 9.23], [4.9033, 0.783, 9.5187], [2.942, -0.783, 6.5], [8.826, 2.8981, 6.7887], [10.7873, 4.464, 9.23], [8.826, 0.783, 9.5187], [6.8647, -0.783, 6.5], [4.9033, -4.464, 6.7887], [6.8647, -2.8981, 9.23], [12.7487, 0.783, 9.5187], [0.9807, 0.5151, 7.1433], [8.826, -2.2387, 7.8649], [2.942, 2.2387, 8.1539], [10.7873, -0.5151, 8.8754], [8.826, -4.1961, 9.8734], [4.9033, 0.5151, 7.1433], [12.7487, -2.2387, 7.8649], [6.8647, 2.2387, 8.1539], [14.71, -0.5151, 8.8754], [4.9033, 3.166, 9.8734], [8.826, 0.5151, 7.1433], [8.826, 5.1234, 7.8649], [10.7873, 2.2387, 8.1539], [2.942, -0.5151, 8.8754], [8.826, 3.166, 9.8734], [12.7487, 0.5151, 7.1433], [4.9033, -2.2387, 7.8649], [6.8647, -5.1234, 8.1539], [6.8647, -0.5151, 8.8754], [4.9033, -4.1961, 9.8734], [10.7872, -0.837, 11.9867], [8.8234, -4.5002, 12.1944], [10.787, -2.7649, 14.6083], [8.6353, -6.8715, 14.8697], [14.695, -0.7819, 11.966], [4.9068, 2.8619, 12.1938], [6.8706, 4.3198, 14.393], [5.0947, 0.4916, 14.8692], [2.9421, -0.7696, 12.0226], [8.8403, 2.9125, 12.2392], [10.7879, 4.5148, 14.5869], [8.8672, 1.0553, 14.7812], [6.88, -0.7821, 11.9664], [4.8888, -4.4495, 12.2392], [6.8606, -3.0436, 14.3931], [12.7071, 1.0555, 14.7806], [8.8265, -1.4749, 10.5742], [2.9418, 1.4298, 10.8934], [10.7874, -3.2343, 11.6254], [0.9469, 0.5074, 12.5367], [8.8664, -2.255, 13.3567], [1.6208, 2.5947, 14.3942], [10.7872, -0.407, 14.3752], [12.7481, -1.4752, 10.574], [6.8698, 1.4528, 10.8694], [6.8695, 4.1829, 11.6816], [4.9374, 0.5068, 12.5357], [12.7083, -2.2565, 13.3577], [6.9224, 2.1026, 13.6463], [14.5358, -0.5695, 14.3841], [4.2555, 2.5909, 14.3899], [8.8188, 5.9303, 10.5857], [10.7874, 1.4581, 10.8569], [10.7874, 4.2285, 11.6308], [8.8602, 0.4893, 12.494], [8.8576, 5.2197, 13.3528], [10.7874, 2.2605, 13.6363], [2.9424, -0.3389, 14.4114], [8.8351, 3.3146, 15.3162], [4.9108, -1.4321, 10.5855], [6.8598, -5.9093, 10.8692], [6.8604, -3.1797, 11.6815], [12.7142, 0.4885, 12.4934], [4.8732, -2.1427, 13.3524], [6.8051, -5.2603, 13.6449], [7.0389, -0.5697, 14.3848], [4.8948, -4.0472, 15.3162]]}}}, "across [010]": {"the hops in one period of r²SCAN's route, each in some orientation and sense": [4, 3, 2], "limiting hop": {"r²SCAN": 4, "PBEsol": 4, "RPBE": 4}, "migration barrier, eV": {"r²SCAN": 2.33, "PBEsol": 2.42, "RPBE": 2.03, "spread": "0.39 eV, or 17% of their mean size"}, "activation energy, with its formation, eV": {"r²SCAN": 2.6, "PBEsol": 2.66, "RPBE": 2.34, "spread": "0.32 eV, or 13% of their mean size"}, "rates": {"r²SCAN unstable mode, i THz": 1.0, "r²SCAN Vineyard prefactor from form 1, in the fixed cell, THz": 10.0, "log10 of the passages over one such saddle each way, per second, over the number of defects in the lowest form": {"100 °C": {"r²SCAN": -18.4, "PBEsol": -19.7, "RPBE": -14.4, "spread": 5.3}, "300 °C": {"r²SCAN": -7.5, "PBEsol": -8.3, "RPBE": -4.9, "spread": 3.4}, "400 °C": {"r²SCAN": -4.4, "PBEsol": -5.1, "RPBE": -2.2, "spread": 2.9}}}, "log10 of the defect's own diffusion coefficient at 300 °C, in cm²/s": {"r²SCAN": -21.4, "PBEsol": -22.3, "RPBE": -18.8}, "log10 of δD, in cm³/s": {"100 °C": {"r²SCAN": -43.7, "PBEsol": -44.6, "RPBE": -40.3, "spread": 4.3}, "300 °C": {"r²SCAN": -31.5, "PBEsol": -32.1, "RPBE": -29.2, "spread": 2.9}, "400 °C": {"r²SCAN": -28.1, "PBEsol": -28.6, "RPBE": -26.2, "spread": 2.4}}, "limiting saddle, in r²SCAN": {"moving atoms": [{"element": "Rh", "off the straight line": 0.58, "neighbours": {"Si": "1 at 2.26, 1 at 2.36", "Rh": "1 at 2.59, 1 at 2.88"}, "Bader charge": -0.6}, {"element": "Si", "off the straight line": 0.06, "neighbours": {"Rh": "1 at 2.26, 1 at 2.31, 1 at 2.38, 1 at 2.48, 1 at 2.62"}, "Bader charge": 1.04}], "structure": {"elements, in order": "Si16Rh20Si16Rh31", "positions": [[10.7873, -0.783, 6.5], [8.826, -4.464, 6.7887], [10.7873, -2.8981, 9.23], [0.9807, 0.783, 9.5187], [14.71, -0.783, 6.5], [4.9033, 2.8981, 6.7887], [6.8647, 4.464, 9.23], [4.9033, 0.783, 9.5187], [2.942, -0.783, 6.5], [8.826, 2.8981, 6.7887], [10.7873, 4.464, 9.23], [8.826, 0.783, 9.5187], [6.8647, -0.783, 6.5], [4.9033, -4.464, 6.7887], [6.8647, -2.8981, 9.23], [12.7487, 0.783, 9.5187], [0.9807, 0.5151, 7.1433], [8.826, -2.2387, 7.8649], [2.942, 2.2387, 8.1539], [10.7873, -0.5151, 8.8754], [8.826, -4.1961, 9.8734], [4.9033, 0.5151, 7.1433], [12.7487, -2.2387, 7.8649], [6.8647, 2.2387, 8.1539], [14.71, -0.5151, 8.8754], [4.9033, 3.166, 9.8734], [8.826, 0.5151, 7.1433], [8.826, 5.1234, 7.8649], [10.7873, 2.2387, 8.1539], [2.942, -0.5151, 8.8754], [8.826, 3.166, 9.8734], [12.7487, 0.5151, 7.1433], [4.9033, -2.2387, 7.8649], [6.8647, -5.1234, 8.1539], [6.8647, -0.5151, 8.8754], [4.9033, -4.1961, 9.8734], [10.7824, -0.7868, 11.977], [8.826, -4.4841, 12.2234], [10.7298, -3.0747, 14.5042], [8.8061, -6.4689, 14.7822], [14.7016, -0.8097, 11.9574], [4.8697, 2.9345, 12.2722], [6.6832, 4.4959, 14.4576], [4.9261, 0.9401, 14.7852], [2.9629, -0.7965, 11.994], [8.8331, 2.886, 12.2116], [10.78, 4.3866, 14.5367], [8.7772, 1.1487, 14.8018], [6.8857, -0.7852, 12.0176], [4.9266, -4.4273, 12.2328], [6.8945, -2.9236, 14.564], [12.8139, 1.048, 14.7078], [8.8221, -1.4288, 10.5908], [2.9387, 1.4316, 10.867], [10.7642, -3.1815, 11.6276], [0.9669, 0.4473, 12.5051], [8.8763, -2.193, 13.3572], [2.9048, 2.1072, 13.5857], [8.8082, -4.189, 15.2838], [12.7445, -1.4729, 10.5567], [6.8845, 1.4392, 10.8762], [6.8166, 4.1823, 11.669], [4.928, 0.5347, 12.519], [12.5563, -2.1171, 13.3505], [6.9734, 2.2568, 13.7116], [14.6584, -0.4703, 14.3361], [4.8526, 3.2184, 15.2297], [8.8158, 5.8843, 10.5662], [10.7792, 1.4628, 10.8665], [10.7762, 4.2037, 11.6428], [8.8823, 0.5038, 12.583], [8.7768, 5.0262, 13.4551], [10.8805, 2.1363, 13.5827], [2.9418, -0.5152, 14.3588], [9.9869, 2.6693, 15.9517], [4.9109, -1.4454, 10.5753], [6.8877, -5.9082, 10.8474], [6.8863, -3.1481, 11.623], [12.7506, 0.4988, 12.4508], [4.9347, -2.1962, 13.3436], [6.8738, -5.1576, 13.6], [6.9096, -0.4301, 14.383], [4.8886, -4.1152, 15.3017]]}}}}, "for reference, copper's vacancy on (111), calculated alike": {"migration barrier, eV": {"r²SCAN": 0.74, "PBEsol": 0.75, "RPBE": 0.63}, "activation energy, with its formation, eV": {"r²SCAN": 1.61, "PBEsol": 1.68, "RPBE": 1.35}}, "doubts": ["Some of these results are doubtful; see the notes after them."], "notes_on_the_results": {"doubts": ["The potential's search left paths untried or unsettled that might be lower across [010].", "On the potential it also had a lower form that was too wide, deep or tangled to be followed."]}, "run_times": ["r²SCAN relaxation of the crystal, and its stresses in each functional, in the DFT code (12 atoms): 176 s on 16 vCPUs (AMD EPYC).", "r²SCAN relaxation of the clean face in the DFT code (21 atoms): 52 s on 16 vCPUs (Intel Xeon).", "r²SCAN relaxation, 5 runs (83 to 84 atoms): 10 to 17 s each on one H100.", "r²SCAN single point, with a search for lower electronic states, in the DFT code, 8 runs (83 to 84 atoms): 24 to 37 s each on one H100.", "PBEsol single point, with a search for lower electronic states, in the DFT code, 8 runs (83 to 84 atoms): 14 to 34 s each on one H100.", "RPBE single point, with a search for lower electronic states, in the DFT code, 8 runs (83 to 84 atoms): 14 to 23 s each on one H100.", "r²SCAN vibrations in the DFT code (84 atoms): 76 s on one H100.", "search for forms and paths on a learned potential, 2 runs (83 atoms): 928 to 1,044 s each on 16 vCPUs (AMD EPYC).", "r²SCAN single points on proposed structures in the DFT code, 3 runs (83 atoms): 11 to 20 s each on one H100.", "r²SCAN climbing-image elastic band in the DFT code, 4 runs (83 atoms): 38 to 53 s each on one H100.", "r²SCAN vibrations, for some of the atoms, in the DFT code, 7 runs (83 atoms): 136 to 183 s each on one H100."]}